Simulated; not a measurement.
{"formula": "FrBiCdCl6", "space_group": "P312", "property": "relaxed structure and formation energy", "method": {"name": "r²SCAN+rVV10", "program": "dft", "known_error": "On compounds with a large volume per atom in our tests, it missed measured formation enthalpies by 0.06 eV per atom and volumes by 1.7% on average."}, "notes": ["A learned potential took the relaxation's first steps, and DFT finished it. No distortion of lower symmetry was looked for, except any that an order of spins or orbitals brings, so the crystal may be unstable against one.", "The values with spin–orbit coupling rest on a further run, with no atom moved. All the others leave it out. In our tests on four compounds of Pb, formation energies lay 0.12 eV per atom below measured enthalpies on average without the coupling, and 0.03 below with it.", "The hull is built from a list of measured and predicted phases of these elements, in the same method. Most of those were relaxed by a learned potential and then loosely by DFT, which in a few left the potential's cell as it was.", "Our list of phases has no other structure of this formula, so none was compared.", "Nearly all the compounds of Fr from which the hull is built are copies of like elements' compounds, so a missing competing phase is likelier than usual.", "Francium has no stable isotope, so this crystal is radioactive.", "Without spin–orbit coupling, the gap in r²SCAN+rVV10 of a compound of Pb, Bi or Po can be far wider than the real one, as it is in PbTe and Bi₂Te₃.", "With spin–orbit coupling a gap in r²SCAN+rVV10 is usually too narrow, so it needn't be nearer the real one than the gap without."], "values": {"formation_energy_eV_per_atom": -1.54, "energy_above_hull_meV_per_atom": 40, "band_gap_eV": 4.48, "gap_is_direct": false, "least_direct_gap_eV": 4.53, "density_g_per_cm3": 3.86, "volume_Å3_per_atom": 36.17, "magnetic_order": "none", "formation_energy_with_spin_orbit_eV_per_atom": -1.489, "band_gap_with_spin_orbit_eV": 3.33, "least_direct_gap_with_spin_orbit_eV": 3.36, "dimensions_of_bonding": 3, "is_polar": false, "nearest_neighbours_Å": {"Cd–Cl": 2.64, "Bi–Cl": 2.72, "Fr–Cl": 3.51}, "neighbours": {"Fr": "6 Cl at 3.51 Å [FrCl₆ octahedron, angles 80 to 101°]", "Bi": "6 Cl at 2.72 Å [BiCl₆ octahedron, angles 81 to 98°]", "Cd": "6 Cl at 2.64 Å [CdCl₆ octahedron, angles 85 to 98°]", "Cl": "1 Cd at 2.64 Å, 1 Bi at 2.72 Å (Cd–Cl–Bi 97°) and 1 Fr at 3.51 Å"}, "lowest_mixture_of_other_formulas": [{"formula": "Fr3Bi2Cl9", "space_group": "Pnma", "share_of_atoms": 0.518, "formation_energy_eV_per_atom": -1.778, "structure_is_by_analogy": true}, {"formula": "CdCl2", "space_group": "R-3m", "share_of_atoms": 0.333, "formation_energy_eV_per_atom": -1.429, "structure_is_from": "the Materials Project"}, {"formula": "BiCl3", "space_group": "Cmc2_1", "share_of_atoms": 0.148, "formation_energy_eV_per_atom": -1.23, "structure_is_from": "our own calculations"}], "energy_above_that_mixture_meV_per_atom": 40}, "structure": {"cell": {"a": 6.946, "c": 7.792}, "sites": [["Fr", "1a", 0, 0, 0], ["Bi", "1d", "1/3", "2/3", 0.5], ["Cd", "1f", "2/3", "1/3", 0.5], ["Cl", "6l", 0.3796, 0.0094, 0.6985]], "relaxed_in": "r²SCAN+rVV10", "before_relaxation": {"source": "a guess, made by putting other elements into another crystal's structure, with its cell estimated from like compounds, by learned potentials and a fit to DFT's volumes", "space_group": "P312", "cell": {"a": 7.035, "c": 7.71}, "sites": [["Fr", "1a", 0, 0, 0], ["Bi", "1d", "1/3", "2/3", 0.5], ["Cd", "1f", "2/3", "1/3", 0.5], ["Cl", "6l", 0.3775, 0.0085, 0.701]]}}, "notes_on_the_results": {"notes": ["Through its 6 Cl, Bi shares edges with 3 Cd. Through its 6 Cl, Cd shares edges with 3 Bi. That count leaves out Fr.", "The formation energy is relative to bcc Fr (a calculated form, as the solid has never been made), rhombohedral Bi, hcp Cd and Cl₂ molecules.", "The relaxed crystal is itself among the listed phases, one built by analogy with a form of CsBiCdCl₆.", "No moments survive from a start with parallel spins.", "The band gap is indirect, from a point near k = (0.67, −0.33, 0.39) to A. The least direct gap lies at A. Here k is in the reciprocal axes of the conventional cell."]}, "run_times": {"relaxation_and_ground_state": ["The learned potential PET-MAD, first guess at the structure, which DFT may not use (9 atoms): 11 s on 4 vCPUs (AMD EPYC).", "r²SCAN+rVV10 single point, 2 runs (9 atoms): 22 s (3×3×3 k-mesh) and 35 s (48 k-points, spin-polarised) on 4 vCPUs.", "r²SCAN+rVV10 relaxation (9 atoms, 48 k-points, 8 steps): 1.7 min on 4 vCPUs (AMD EPYC).", "r²SCAN+rVV10 relaxation (9 atoms, 150 k-points, 2 steps): 26 s on 16 vCPUs (Intel Xeon).", "r²SCAN+rVV10 single point with band energies, 2 runs (9 atoms, 48 k-points): 26 s (bands at 34 k-points) and 29 s (bands at 10 k-points) on 4 vCPUs.", "r²SCAN+rVV10+SOC single point with band energies, 2 runs (9 atoms, 3×3×3 k-mesh): 38 s (bands at 11 k-points) and 2.5 min (with a search for the band edges over many further k-points) on 16 vCPUs (Intel Xeon).", "Together these used 72 vCPU-minutes."]}}